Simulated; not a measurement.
{"formula": "TaMnIr2", "space_group": "I4/mmm", "property": "Bader charges", "method": {"name": "r²SCAN, with Bader's analysis of the density", "program": "our DFT code", "known_error": "In our tests on over 100 crystals, our DFT code's and VASP's mean charges of an element differed by 0.01 e in the median, and by about 0.3 e at most, in perchlorates, where our DFT code's match a calculation with all the electrons."}, "notes": ["A Bader charge is not an oxidation state: in a salt it's usually smaller, and in an alloy it also counts how the atoms share the space.", "Our own script averages the atoms' charges, and gives any maximum of the density on a bond between two like atoms of a non-metal or metalloid to those atoms.", "Electrons between the atoms, as in an electride, count as an atom's unless the density has a maximum there.", "The values leave out spin–orbit coupling.", "The remaining notes are on the crystal's structure and ground state.", "r²SCAN can give a metal moments that are too large, or that the real one lacks, and can choose the wrong order."], "values": {"mean_charges_e": {"Ta": 1.62, "Mn": 0.85, "Ir": -1.23}, "mean_basin_volumes_Å3": {"Ta": 12.1, "Mn": 10.0, "Ir": 19.1}}, "structure": {"cell": {"a": 4.111, "c": 7.132}, "sites": [["Ta", "2a", 0, 0, 0], ["Mn", "2b", 0, 0, 0.5], ["Ir", "4d", 0, 0.5, 0.25]], "relaxed_in": "r²SCAN", "starting_structure": "a calculated one from the Alexandria database"}, "ground_state": {"method": "r²SCAN", "program": "our DFT code", "energy_above_hull_meV_per_atom": 0, "magnetic_order": "antiferromagnetic"}, "run_times": {"this_property": ["Our DFT code, r²SCAN single point with Bader charges (16 atoms, 864 k-points, spin-polarised): 60 s on 16 vCPUs (Intel Xeon)."]}}